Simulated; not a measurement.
{"formula": "Na2SrV4O12", "space_group": "P4/nbm", "property": "effective masses", "method": {"name": "r²SCAN without spin–orbit coupling or phonons, as the bare bands' conductivity masses, averaged over each edge's carriers at 300 K", "program": "The DFT code and BoltzTraP2 26.3.1"}, "notes": ["A carrier's mass is the harmonic mean over directions.", "The distance to the next band is the least at one k-point, among the states within 0.1 eV of the edge.", "A density-of-states mass gives the effective density of states at 300 K, and can lie under the conductivity mass where a band isn't parabolic.", "Values are capped at 50 mₑ. A heavier mass is only rough, and the interpolation's noise can make it far too light.", "The remaining notes are on the crystal's structure and ground state.", "In a chromate or an alkali metal's vanadate, the gap in r²SCAN can be too wide, as four were by 15 to 23% in our tests."], "caution": "Some of these results are doubtful; see the notes after them.", "values": {"electron_mass_mₑ": 40, "electron_masses_by_direction_mₑ": {"in the ab plane": 34, "along c": "over 50"}, "electron_density_of_states_mass_mₑ": 27, "effective_density_of_conduction_states_at_300_K_per_cm3": 3.6e+21, "conduction_bottom_at": "Γ", "distance_to_the_next_conduction_band_eV": 0.0, "hole_mass_mₑ": 4.8, "hole_masses_by_direction_mₑ": {"in the ab plane": 11, "along c": 2.2}, "hole_density_of_states_mass_mₑ": 5.1, "effective_density_of_valence_states_at_300_K_per_cm3": 2.9e+20, "valence_top_at": "Γ", "distance_to_the_next_valence_band_eV": 0.0}, "structure": {"origin_choice": 2, "cell": {"a": 10.561, "c": 4.97}, "sites": [["Na", "4e", 0, 0, 0], ["Sr", "2a", 0.25, 0.25, 0], ["V", "8l", 0.5332, 0.25, 0.5], ["O", "8m", 0.1326, 0.8674, 0.3451], ["O", "16n", 0.0529, 0.1818, 0.2651]], "relaxed_in": "r²SCAN", "starting_structure": "a measured one from the Crystallography Open Database"}, "ground_state": {"method": "r²SCAN", "program": "dft", "energy_above_hull_meV_per_atom": 0, "magnetic_order": "none"}, "notes_on_the_results": {"notes": ["Electrons, whose edge lies at Γ: 34.5 mₑ in the ab plane and 58 along c, with a harmonic mean of 39.9. Their density-of-states mass, with all bands and valleys, is 27.4 mₑ. At the edge's own wavevector, the next band lies 0.02 eV higher. Among the states within 0.1 eV of the edge, that vertical distance falls to zero."], "on_the_method": {"known_error": "We have no test on bands as narrow as its electrons' and holes', whose masses depend strongly on the functional, and whose real carriers often hop as small polarons."}}, "run_times": {"this_property": ["r²SCAN single point with band energies, 5 runs (38 atoms, 24 k-points): from 11 s (bands at 18 k-points) to 71 s (bands at 320 k-points) on 16 vCPUs (AMD EPYC), summing to 3.2 min.", "r²SCAN single point with band energies (38 atoms, 24 k-points, bands at 1 k-point): 21 s on 4 vCPUs (AMD EPYC).", "BoltzTraP2, band interpolation and Boltzmann transport (38 atoms, 16 bands, 93 irreducible k-points): 5 s on 4 vCPUs (AMD EPYC).", "Together these used 54 vCPU-minutes."]}}